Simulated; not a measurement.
{"defect": "interstitial H", "place": "0.3 Å into the amorphous SiO₂ from interface 4, the lower (001) face of Si under SiO₂", "stack": "ZrO₂/SiO₂ on Si(001)", "series": ["interstitial H in a stack of ZrO₂/SiO₂ on Si(001), by its depth at interface 3, the second interface of SiO₂ with ZrO₂"], "model": "The clean cell has 289 atoms and is 10.9 × 10.9 Å in the plane. It repeats 16 Å of Si, 6 Å of amorphous SiO₂, 10 Å of amorphous ZrO₂ and 6 Å of amorphous SiO₂, with no vacuum. The cell is a periodic stack of 16 Å of Si(001), at its own r²SCAN lattice in the plane, and 10 Å of amorphous ZrO₂, of about 5.5 g/cm³, with 6 Å of amorphous SiO₂ between them on each side. The channel's two faces have 24 Si–O and 4 Si–H bonds, and 2 Si–Si between their own atoms. The film has just enough oxygen to close every shell. The learned potentials NEP89 and PET-MAD melted the film and cooled it over about 160 ps, with restraints that kept the faces' chosen bonds, the layers and a small dipole, and kept it from crystallising. It was chosen from several such quenches for a clean gap and a weak field in the channel, in r²SCAN, as HfO₂/SiO₂ on Si(001), whose elements were then changed. r²SCAN made and undid 12 defects in it, to let it settle, and relaxed its atoms and its period. A real interface has many local structures, and this is only one model.", "method": "Plane-wave PAW DFT in our DFT code, with waves that fade out about a cutoff of 510 eV and end at 561, the one k-point (¼, ¼, ¼) and 0.01 eV of Gaussian smearing. The meta-GGA r²SCAN and the screened hybrid HSE06 each relaxed all the atoms, at a fixed lattice. The learned potential PET-MAD, which knows no charge, relaxed 70 starts near this site and proposed 29 forms. Rough neutral single points, and then the relaxed states' orbitals, suggested which charges could be stable with the Fermi level between about -1.6 and 2.7 eV on HSE06's scale below. No charge past ±4 was tried, nor past ±2 in a cell that differs from the clean one only by an O atom or an added H. r²SCAN relaxed the likeliest forms, and some that were built by rule, with the charge +1, 0 or −1. In each charge that it held, it also relaxed any new form among the lowest two that another learned potential found from those forms and 32 or more distortions. That search had two rounds, whose starts and forms are counted together, repeats included. The second had more and other distortions, and handed up to twice as many forms to r²SCAN. HSE06 relaxed the lowest of them and further starts, with the charge +1, 0 or −1. Each charge's lowest state was then solved again, in every functional, with a free spin and a search for lower electronic states. A charge counts only if it stays at the defect. Its periodic images are removed by this study's own solution of Komsa and Pasquarello's model, with a Gaussian charge and a fitted dipole between layers of calculated permittivity, lined up at the far atoms. As a check, HSE06 relaxed each state again in a cell of twice the area, without that search. A layer's band edges are calculated apart, in the same functional on a k-mesh, and lined up by the potential at its inner atoms. They are the bulk material's, and lack a thin layer's confinement, though a monolayer's are those of the lone sheet. A crystal's have r²SCAN's shift from spin–orbit coupling, which nothing else has, and a glass's lie in the tails of its bands. No energy has vibrations or temperature.", "known_errors": "Against 10 measured levels of dangling bonds at Si and SiC under SiO₂, HSE06 was 0.58 eV off on average (28% of the gap). That failed our check, as it did no better between like cases than predicting no change. On Si its +1/0 levels were on average 0.31 eV too low (28%), and its 0/−1 levels 0.13 eV too high (12%). On SiC those of a C adatom over a second-layer C, which may not be the measured centre, were 2.01 eV too high (62%). Against 46 measured levels of main-group defects in bulk crystals, placed in the middle of such stacks' channels, HSE06 gave a value for 43, and was 0.13 eV off on average (7% of the gap). That missed our marks, but beat predicting no change between like cases. Against 24 measured levels of transition metals placed likewise, HSE06 was 0.18 eV off on average (13% of the gap). That passed our check. Against 9 measured levels in insulators, which are less surely assigned, HSE06 gave a value for 7, and was 0.54 eV off on average (8% of the insulator's calculated gap), mostly too low. That missed our marks, but beat predicting no change between like cases. Against 36 measured valence offsets at insulators, HSE06 was 0.73 eV off on average (36% of their size), mostly too low. That missed our marks, but beat predicting no change between like cases. HSE06's isotropic hyperfine couplings were a median of 22% from 9 measured ones. That missed our marks, but beat predicting no change between like cases. This stack's HSE06 barrier for holes from Si into amorphous SiO₂, as a mean over its interfaces, is 0.61 eV (14%) under the median of 4 laboratories' measurements. This stack's HSE06 barrier for electrons from the valence edge of Si into amorphous SiO₂, as a mean over its interfaces, is 0.63 eV (15%) under the median of 2 laboratories' measurements. A 4×4 k-mesh moved r²SCAN's formation energies of seven defects by up to 0.03 eV (about 1%) in a stack on Si that is 12 Å wide, and a Si vacancy's by 0.18 eV (about 5%) in one of 11 Å. The search for forms had one round unless the method says two, and it can miss a lower one, above all in a glass. After one round, a harder search put some charge over 0.1 eV lower in r²SCAN in 18 of 70 random defects, by 0.55 eV on average (19% of those formation energies) and up to 1.3. After two, a third round did so in 8 of 50 others, by 0.47 eV on average (23% of those formation energies) and up to 1.0. A state with fewer than two unpaired electrons had our DFT code's light search for lower electronic states, and its standard one lowered none of 180 such states. In 139 defects, VASP's r²SCAN levels on the same structures differed by 0.02 eV on average (0.8% of the first layer's HSE06 gap).", "notes": ["The defect may have further levels in its own layer's wider gap, since a charge whose orbital lies in the bands of Si can't be kept on it here.", "In charge +1 it lies 1.2 Å into the amorphous SiO₂ from interface 3, the second interface of SiO₂ with ZrO₂.", "In charge −1 it lies 2.2 Å into the amorphous SiO₂ from interface 3, the second interface of SiO₂ with ZrO₂.", "At a level outside the gap of Si, one of the two charges would in time give its carrier to those bands. It stays at the defect here, since this thin cell's gap is wider or its own atoms hold it."], "conventions": "Edges, levels and orbitals count from each functional's own valence edge of Si, where that layer comes nearest to the defect. A formation energy has the Fermi level there, and exchanges atoms with H₂ molecules. Atoms keep their numbers in the clean stack. The near atoms' places count from the defect's centre, with z across the layers. Each is at its periodic image nearest that, so a bond may cross the cell's edge. An IAO charge is an atom's charge in our DFT code's intrinsic atomic orbitals. A distortion includes any shift of whole layers against each other, which so small a cell can exaggerate.", "band_edges_eV": {"HSE06": {"Si": {"valence": 0.0, "conduction": 1.13}, "amorphous ZrO₂": {"valence": -3.3, "conduction": 1.77}, "amorphous SiO₂": {"valence": -3.77, "conduction": 3.7}}, "HISS": {"Si": {"valence": 0.0, "conduction": 1.41}, "amorphous ZrO₂": {"valence": -3.71, "conduction": 2.15}, "amorphous SiO₂": {"valence": -4.29, "conduction": 4.25}}, "TASK": {"Si": {"valence": 0.0, "conduction": 1.0}, "amorphous ZrO₂": {"valence": -3.06, "conduction": 1.61}, "amorphous SiO₂": {"valence": -3.56, "conduction": 4.93}}, "r²SCAN": {"Si": {"valence": 0.0, "conduction": 0.76}, "amorphous ZrO₂": {"valence": -2.84, "conduction": 1.16}, "amorphous SiO₂": {"valence": -3.18, "conduction": 3.18}}, "G₀W₀ from HSE06, in the bulk crystal, on HSE06's scale, with no like correction to the defect's levels": {"known_error": "G₀W₀'s edges aren't shown to be better than the hybrids'. It has no vertex terms or vibrations, its gap of Si is 1.41 eV, or 26% over the 1.12 measured at room temperature, and a start from r²SCAN made seven crystals' gaps 6 to 15% narrower.", "Si": {"valence": -0.55, "conduction": 0.86}}}, "lowest held charges as the Fermi level rises through the gap of Si": {"HSE06": ["+1", "−1"], "HISS": ["+1", "−1"], "TASK": ["+1", "−1"], "r²SCAN": ["+1", "−1"]}, "charge_transition_levels": [{"charges": "+1/0", "eV": {"HSE06": 1.33, "HISS": 1.64, "TASK": 0.79, "r²SCAN": 0.8}, "against Si": {"over the conduction edge": ["HSE06", "HISS", "r²SCAN"], "in the gap": ["TASK"]}, "in_HSE06": {"both_charges_can_be_the_lowest": false, "note": "The two charges differ in their bonds, so the distortion and any relaxation energy include that rebonding, which may have a barrier.", "from the edges of Si, eV": {"over_valence": 1.33, "under_conduction": -0.21}, "from the edges of amorphous ZrO₂, eV": {"over_valence": 4.63, "under_conduction": 0.43}, "from the edges of amorphous SiO₂, eV": {"over_valence": 5.1, "under_conduction": 2.37}, "eV in a cell of twice the area": 1.34}}, {"charges": "+1/−1", "eV": {"HSE06": 0.52, "HISS": 0.71, "TASK": 0.2, "r²SCAN": 0.21}, "against Si": {"in the gap": ["HSE06", "HISS", "TASK", "r²SCAN"]}, "in_HSE06": {"both_charges_can_be_the_lowest": true, "mass_weighted_distortion_angstrom_root_u": 10.6, "note": "The two charges differ in their bonds, so the distortion and any relaxation energy include that rebonding, which may have a barrier.", "from the edges of Si, eV": {"over_valence": 0.52, "under_conduction": 0.6}, "from the edges of amorphous ZrO₂, eV": {"over_valence": 3.82, "under_conduction": 1.24}, "from the edges of amorphous SiO₂, eV": {"over_valence": 4.29, "under_conduction": 3.18}, "eV in a cell of twice the area": 0.51}}, {"charges": "0/−1", "eV": {"HSE06": -0.29, "HISS": -0.21, "TASK": -0.39, "r²SCAN": -0.38}, "against Si": {"under the valence edge": ["HSE06", "HISS", "TASK", "r²SCAN"]}, "in_HSE06": {"both_charges_can_be_the_lowest": false, "mass_weighted_distortion_angstrom_root_u": 11.9, "that without the shift of the whole Si against the rest": 10.7, "note": "The two charges differ in their bonds, so the distortion and any relaxation energy include that rebonding, which may have a barrier.", "from the edges of Si, eV": {"over_valence": -0.29, "under_conduction": 1.42}, "from the edges of amorphous ZrO₂, eV": {"over_valence": 3.01, "under_conduction": 2.05}, "from the edges of amorphous SiO₂, eV": {"over_valence": 3.48, "under_conduction": 3.99}, "at the fixed atoms of charge 0": {"vertical_level_eV": 0.76, "relaxation_energy_eV": 1.04}, "eV in a cell of twice the area": -0.31}}], "U = E(q+1) + E(q−1) − 2E(q), in eV, by q": {"0": {"HSE06": -1.62, "HISS": -1.85, "TASK": -1.18, "r²SCAN": -1.19}}, "charge_states": [{"charge": "+1", "formation_energy_eV": {"HSE06": 0.29, "HISS": 0.12, "r²SCAN": 0.64}, "in_HSE06": {"net_spin_moment_mu_B": 0, "atoms": [{"atom": "H290", "bonds_angstrom": {"O210": 0.969}, "iao_charge": 0.39}], "new_bonds_angstrom": {"O210–H290": 0.97}, "largest_move_of_a_host_atom_angstrom": {"within 5 Å": 0.15, "beyond": 0.09}, "included_correction_for_periodic_images_eV": -0.03, "near_atoms_angstrom": {"Si5": [0.54, -1.64, 0.99], "O115": [0.1, -2.3, -0.47], "Si6": [2.2, 0.13, 0.98], "Si13": [-1.31, -0.66, 2.02], "O161": [0.78, -0.62, -2.34], "Si185": [-0.19, -1.86, -1.95], "H116": [2.64, 0.51, -0.38], "O112": [-2.59, 0.68, -1.01], "O117": [-0.22, 2.94, -0.62], "Si2": [-2.93, 0.4, 0.61], "O152": [-1.8, -1.53, -2.14], "Si16": [1.33, 1.95, 2.14], "O213": [1.55, 1.82, -2.28], "Si131": [1.95, 0.37, -2.84], "Si21": [-0.05, 0.67, 3.51], "Si7": [0.22, 3.54, 0.84], "H290": [-1.01, -1.15, -4.24], "O210": [-0.3, -1.37, -4.87]}}, "change of HSE06's formation energy in a cell of twice the area, eV": 0.01, "higher_forms_without_the_electronic_search": {"r²SCAN": [{"eV_higher": 0.05, "net_spin_moment_mu_B": 0, "new_bonds_angstrom": {"O210–H290": 0.99}}, {"eV_higher": 0.5, "net_spin_moment_mu_B": 0, "new_bonds_angstrom": {"O223–H290": 0.99}}, {"eV_higher": 0.55, "net_spin_moment_mu_B": 0, "new_bonds_angstrom": {"O280–H290": 1.01}}, {"eV_higher": 0.8, "net_spin_moment_mu_B": 0, "new_bonds_angstrom": {"O209–H290": 0.99}}, {"eV_higher": 1.14, "net_spin_moment_mu_B": 0, "new_bonds_angstrom": {"Si181–O188": 1.74, "O209–H290": 0.97}, "broken_bonds_angstrom": {"Si181–O209": 2.81}}]}}, {"charge": "0", "formation_energy_eV": {"HSE06": 1.62, "HISS": 1.75, "r²SCAN": 1.44}, "in_HSE06": {"net_spin_moment_mu_B": 1, "atoms": [{"atom": "H290", "bonds_angstrom": {"Si5": 1.551}, "iao_charge": -0.13}], "new_bonds_angstrom": {"Si5–H290": 1.55}, "largest_move_of_a_host_atom_angstrom": {"within 5 Å": 0.39, "beyond": 0.08}, "hirshfeld_spins": {"Si14": 0.24, "Si5": 0.11, "Si13": 0.09, "H290": 0.08}, "hyperfine_couplings_MHz": [{"atom": "H290", "isotope": "H-1", "isotropic": 218.6, "principal_values": [216.4, 217.4, 222.0]}, {"atom": "Si14", "isotope": "Si-29", "isotropic": -134.6, "principal_values": [-211.1, -97.7, -95.1]}, {"atom": "Si5", "isotope": "Si-29", "isotropic": 77.9, "principal_values": [65.1, 81.2, 87.3]}, {"atom": "Si6", "isotope": "Si-29", "isotropic": -63.6, "principal_values": [-82.9, -54.4, -53.4]}], "localised_orbitals": [{"eV": 0.7, "spin": "down", "filling": 0.0, "share_on_the_near_atoms": 0.39, "largest_shares": {"Si14": 0.21, "Si5": 0.09, "H290": 0.09, "Si13": 0.08}}], "included_correction_for_periodic_images_eV": 0.0, "near_atoms_angstrom": {"H290": [0.0, 0.0, 0.0], "Si5": [0.45, -1.32, 0.69], "O115": [0.16, -2.36, -0.58], "Si6": [2.32, 0.2, 0.98], "Si13": [-1.38, -0.65, 2.02], "O161": [0.79, -0.64, -2.42], "Si185": [-0.22, -1.87, -2.08], "H116": [2.78, 0.65, -0.35], "O112": [-2.63, 0.7, -0.99], "O117": [-0.21, 2.95, -0.65], "Si2": [-2.98, 0.42, 0.61], "O152": [-1.83, -1.51, -2.09], "Si16": [1.33, 1.97, 2.12], "O213": [1.55, 1.8, -2.3], "Si131": [1.95, 0.35, -2.89], "Si21": [-0.07, 0.68, 3.46], "Si7": [0.21, 3.55, 0.81]}}, "change of HSE06's formation energy in a cell of twice the area, eV": 0.02}, {"charge": "−1", "formation_energy_eV": {"HSE06": 1.33, "HISS": 1.54, "r²SCAN": 1.06}, "in_HSE06": {"net_spin_moment_mu_B": 0, "atoms": [{"atom": "H290", "bonds_angstrom": {"Si198": 1.451}, "iao_charge": -0.16}, {"atom": "O145", "bonds_angstrom": {"Zr266": 1.92, "Zr278": 1.997}, "bond_angles_degrees": [102.6], "iao_charge": -0.71, "iao_charge_in_the_clean_stack": -0.88}, {"atom": "Si198", "bonds_angstrom": {"H290": 1.451, "O280": 1.61, "O223": 1.622, "O192": 1.702}, "bond_angles_degrees": [103.0, 103.3, 105.8, 106.3, 113.0, 123.5], "iao_charge": 1.51, "iao_charge_in_the_clean_stack": 1.77}], "new_bonds_angstrom": {"Si198–H290": 1.45}, "broken_bonds_angstrom": {"O145–Si198": 2.53}, "largest_move_of_a_host_atom_angstrom": {"within 5 Å": 0.82, "beyond": 0.33}, "included_correction_for_periodic_images_eV": -0.04, "near_atoms_angstrom": {"Si5": [0.59, -1.65, 0.92], "O115": [0.16, -2.26, -0.54], "O161": [0.8, -0.46, -2.25], "Si13": [-1.26, -0.67, 1.98], "Si6": [2.27, 0.11, 0.98], "Si185": [-0.16, -1.75, -2.03], "H116": [2.81, 0.5, -0.33], "O112": [-2.63, 0.69, -1.0], "Si2": [-2.91, 0.38, 0.6], "O117": [0.02, 2.93, -0.67], "O152": [-1.78, -1.46, -2.1], "Si16": [1.4, 1.94, 2.14], "O213": [2.01, 1.83, -2.1], "Si131": [2.07, 0.37, -2.79], "Si21": [0.0, 0.66, 3.48], "Si7": [0.34, 3.54, 0.81], "O223": [-0.08, 2.78, -3.3], "H290": [-2.49, 2.62, -3.21], "Si198": [-1.44, 2.83, -4.19], "O280": [-1.12, 1.81, -5.39], "O192": [-1.59, 4.44, -4.72], "O145": [-3.75, 2.96, -5.23], "Zr278": [5.28, 2.25, -5.25], "Zr266": [-4.01, 4.81, -4.81]}}, "change of HSE06's formation energy in a cell of twice the area, eV": 0.0, "higher_forms_without_the_electronic_search": {"r²SCAN": [{"eV_higher": 0.7, "net_spin_moment_mu_B": 0, "new_bonds_angstrom": {"Si222–H290": 1.57, "Zr250–H290": 2.03}, "broken_bonds_angstrom": {"Zr250–O258": 3.46}}, {"eV_higher": 0.77, "net_spin_moment_mu_B": 0, "new_bonds_angstrom": {"Si5–H290": 1.57}}, {"eV_higher": 0.92, "net_spin_moment_mu_B": 0, "new_bonds_angstrom": {"Zr126–O267": 2.62, "Si228–H290": 1.48}}, {"eV_higher": 1.19, "net_spin_moment_mu_B": 0, "new_bonds_angstrom": {"Si185–H290": 1.5}}, {"eV_higher": 1.69, "net_spin_moment_mu_B": 0, "new_bonds_angstrom": {"Si257–H290": 1.51}}]}}], "agreement_of_the_functionals": {"formation_energies_of_one_sign": "3 of 3"}, "run_times": ["r²SCAN relaxation in our DFT code, 25 runs (289 to 290 atoms): 106 to 2,725 s each on 16 vCPUs (AMD EPYC, AMD EPYC 9755, Intel Xeon).", "search of the defect's forms with the learned potential PET-MAD, 2 runs (290 atoms): 1,017 to 1,165 s each on 16 vCPUs (AMD EPYC).", "r²SCAN single point with a search for lower states in our DFT code, 6 runs (289 to 290 atoms): 233 to 1,252 s each on 16 vCPUs (AMD EPYC, Intel Xeon).", "r²SCAN rough single points on the proposed forms in our DFT code, 7 runs (290 atoms): 105 to 270 s each on 16 vCPUs (AMD EPYC, Intel Xeon).", "relaxations with a learned potential, and not DFT, 6 runs (290 atoms): 5 to 17 s each on one shared H100.", "HSE06 relaxation in our DFT code, 4 runs (289 to 290 atoms): 289 to 660 s each on 32 vCPUs (AMD EPYC, Intel Xeon).", "HSE06 single point with a search for lower states in our DFT code (289 atoms): 1,065 s on 32 vCPUs (AMD EPYC).", "HSE06 single point with a search for lower states in our DFT code, 4 runs (290 atoms): 59 to 66 s each on one H100.", "HISS single point with a search for lower states in our DFT code, 3 runs (290 atoms): 74 to 102 s each on one H100.", "HISS single point with a search for lower states in our DFT code (289 atoms): 1,199 s on 32 vCPUs (AMD EPYC).", "TASK single point with a search for lower states in our DFT code, 3 runs (290 atoms): 18 s each on one H100.", "TASK single point with a search for lower states in our DFT code (289 atoms): 371 s on 16 vCPUs (AMD EPYC).", "r²SCAN relaxation in our DFT code (289 atoms): 21 s on one H100.", "HSE06 relaxation in our DFT code, 4 runs (578 to 579 atoms): 58 to 142 s each on one H100."]}